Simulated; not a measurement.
{"formula": "Sc3Pt2Si4", "space_group": "C2/m", "property": "electric field gradients and quadrupole couplings", "method": {"name": "r²SCAN", "program": "dft", "known_error": "These runs use's own PAW data, which differ from the ground state's."}, "notes": ["The gradients are for atoms at rest. Vzz is the tensor's principal value of largest size. A coupling is the size of eQVzz/h, for the isotope's tabulated quadrupole moment Q (Stone, IAEA, INDC(NDS)-0833, 2021). A site's number counts its element's sites in the structure's order.", "Spin–orbit coupling is left out, which can move the gradients at and beside Pt. In our tests it moved some heavy elements' by next to nothing, and Bi's in Bi₂Se₃ by over half.", "We haven't compared a gradient at Pt with measurement, so the known error doesn't cover it."], "caution": "Some of these results are doubtful; see the notes after them.", "values": {"sites": {"Sc1": {"Vzz_1e21_V_per_m2": -1.87, "asymmetry": 0.25, "isotope": "45Sc", "quadrupole_coupling_size_MHz": 9.96, "highest_NQR_line_MHz": 2.12}, "Sc2": {"Vzz_1e21_V_per_m2": 0.85, "asymmetry": 0.71, "isotope": "45Sc", "quadrupole_coupling_size_MHz": 4.5, "highest_NQR_line_MHz": 0.914}, "Pt": {"Vzz_1e21_V_per_m2": 20.9, "asymmetry": 0.01, "Vzz_axis": "at 69° to its shortest bond (to Si)"}, "Si1": {"Vzz_1e21_V_per_m2": -3.71, "asymmetry": 0.9}, "Si2": {"Vzz_1e21_V_per_m2": 3.51, "asymmetry": 0.62}}}, "structure": {"cell": {"a": 9.813, "b": 4.132, "c": 7.896, "beta": 109.11}, "sites": [["Sc", "2a", 0, 0, 0], ["Sc", "4i", 0.364, 0, 0.3084], ["Pt", "4i", 0.3481, 0, 0.6869], ["Si", "4i", 0.0939, 0, 0.4276], ["Si", "4i", 0.2727, 0, 0.9395]], "relaxed_in": "r²SCAN", "starting_structure": "a calculated one from the Alexandria database"}, "ground_state": {"method": "r²SCAN", "program": "dft", "energy_above_hull_meV_per_atom": 40, "magnetic_order": "none"}, "notes_on_the_results": {"notes": ["By Löwdin's projections in the DFT code, Pt's d orbitals hold 8.99 electrons, and dxy + dx²−y² − (dxz + dyz)/2 − dz² is −0.07, with z along the axis of Vzz. These counts move charge from anions to cations, so they compare only between sites with like neighbours, and to about 0.03 electron. A positive imbalance makes Vzz more positive, but uneven p orbitals, which aren't counted, often outweigh it.", "The gradient at Pt is what is left of large parts that cancel.", "At Sc1, Sc2, Si1 and Si2, a coarser mesh of k-points may change the gradient by up to a quarter, or by 0.04 × 10²¹ V/m² where it is small.", "Where the asymmetry is near 1, Vzz's sign and axis say little."]}, "run_times": {"this_property": ["r²SCAN single point with electric field gradients (9 atoms, 2,800 k-points): 95 s on 16 vCPUs (Intel Xeon).", "r²SCAN single point with electric field gradients on a coarser k-mesh as a check (9 atoms, 1,440 k-points): 2.0 min on 4 vCPUs (Intel Xeon).", "r²SCAN single point (9 atoms, 576 k-points): 11 s on 16 vCPUs (AMD EPYC).", "Together these used 36 vCPU-minutes."]}}